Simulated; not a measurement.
{"formula": "LiBiP2O7", "space_group": "P2_1", "property": "refractive index and optical absorption", "method": {"name": "r²SCAN with spin–orbit coupling, by independent particles, with the shift that would give HSE06's gap without the coupling, and without excitons, local fields or phonons", "program": "dft", "known_error": "In our tests it missed 15 measured gaps of compounds of Tl, Pb or Bi by 0.4 eV on average, mostly too low, and eight refractive indices were 4% too high."}, "notes": ["Each transition is smeared by 0.1 eV, which limits how well an onset is placed.", "The remaining notes are on the crystal's structure and ground state.", "With spin–orbit coupling a gap in r²SCAN is usually too narrow, so it needn't be nearer the real one than the gap without."], "caution": "The crystal's structure or ground state is in some doubt; see the notes after the results.", "structure": {"cell": {"a": 4.757, "b": 8.958, "c": 7.346, "beta": 111.1}, "sites": [["Li", "2a", 0.1932, 0, 0.1515], ["Bi", "2a", 0.2376, 0.3482, 0.2507], ["P", "2a", 0.1323, 0.0591, 0.5639], ["P", "2a", 0.4242, 0.673, 0.063], ["O", "2a", 0.1769, 0.5641, 0.4221], ["O", "2a", 0.1434, 0.1005, 0.3678], ["O", "2a", 0.2373, 0.5293, 0.036], ["O", "2a", 0.2321, 0.8124, 0.0362], ["O", "2a", 0.2684, 0.9042, 0.6342], ["O", "2a", 0.3904, 0.1686, 0.0684], ["O", "2a", 0.3456, 0.1812, 0.7145]], "relaxed_in": "r²SCAN", "starting_structure": "a calculated one from the Materials Project"}, "values": {"refractive_index_at_long_wavelengths": 1.78, "electronic_permittivity": 3.15, "refractive_index_at_589_nm": 1.81, "refractive_index_at_589_nm_by_polarisation": {"at 32° from c": 1.78, "at 11° from a": 1.82, "along b": 1.83}, "birefringence_at_long_wavelengths": 0.051, "birefringence_at_589_nm": 0.054, "abbe_number": 32, "onset_of_direct_absorption_at_1_per_μm_eV": 4.92, "onset_above_band_gap_eV": 0.1, "onset_of_direct_absorption_at_10_per_μm_eV": 4.97, "direct_absorption_at_589_nm_per_μm": 0, "efficiency_of_an_ideal_solar_cell_0.5_μm_thick_by_direct_absorption_percent": 0.0}, "ground_state": {"method": "r²SCAN", "program": "dft", "energy_above_hull_meV_per_atom": 24, "magnetic_order": "none"}, "notes_on_the_results": {"notes": ["Every transition is moved up by 0.89 eV, which without the coupling would make the least direct gap 5.90 eV, as in HSE06. The coupling narrows r²SCAN's least direct gap by 0.98 eV, to 4.03 eV, which the shift makes 4.92 eV. It narrows r²SCAN's band gap by 0.97 eV, and the same change turns the 5.80 eV in HSE06 into 4.82 eV.", "Up to 12 eV, the mean ε₂, smoothed by 0.1 eV, has peaks of 2.7 at 5.2 eV, 2.8 at 7.0 eV, 2.9 at 8.0 eV and 2.2 at 9.3 eV.", "Without the coupling, by the same functional and shift, absorption would reach 1 per μm at 5.90 eV, which is 0.10 eV above its band gap of 5.80 eV; the index at 589 nm would be 1.78; the Abbe number would be 41.1; a film's efficiency would be 0.0%.", "The remaining notes are on the crystal's structure and ground state.", "The crystal's relaxation moved far from the starting structure.", "The crystal lies 24 meV per atom above another structure of this formula, one from the Materials Project in space group P2_1/c.", "Without spin–orbit coupling, a wide gap in r²SCAN of an oxide of Bi is typically within about 10% of the measured edge of absorption."]}, "run_times": {"this_property": ["r²SCAN single point (22 atoms, 36 k-points): 21 s on 4 vCPUs (Intel Xeon).", "HSE06 single point with band energies (22 atoms, 24 k-points, bands at 6 k-points): 15 s on 16 vCPUs (AMD EPYC).", "r²SCAN+SOC single point with band energies (22 atoms, 36 k-points, with a search for the band edges over many further k-points): 12 s on 16 vCPUs (AMD EPYC).", "r²SCAN+SOC single point with independent-particle optics (22 atoms, 40 k-points, 1,080-point k-mesh for the optics, 268 bands): 24 min on 16 vCPUs (Intel Xeon).", "r²SCAN single point with independent-particle optics (22 atoms, 40 k-points, 1,080-point k-mesh for the optics, 134 bands): 68 s on 16 vCPUs (AMD EPYC).", "r²SCAN single point with independent-particle optics (22 atoms, 60 k-points, 30-point k-mesh for the optics, 134 bands, k·p interpolation between the k-points): 89 s on 4 vCPUs (Intel Xeon).", "Together these used 7.0 vCPU-hours."]}}